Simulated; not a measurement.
{"formula": "BaLaPt2", "space_group": "R-3m", "property": "relaxed structure and formation energy", "method": {"name": "r²SCAN", "program": "our DFT code", "known_error": "On alloys and other crystals with few anions or none in our tests, it missed measured formation enthalpies by 0.05 eV per atom and volumes by 1.5% on average. Its competing phases and elements may have used any of our builds. Put on one zero, their energies agreed within 0.13 meV per atom in nine of ten, but about one magnetic run in fifty ended in another state."}, "notes": ["A learned potential took the relaxation's first steps, and DFT finished it. No distortion of lower symmetry was looked for, except any that an order of spins or orbitals brings, so the crystal may be unstable against one.", "The values with spin–orbit coupling rest on a further run, with no atom moved. All the others leave it out. In our tests on six compounds, our DFT code and VASP differed by 0.01 eV per atom on average in the coupling's effect on the formation energy.", "The hull is built from a list of measured and predicted phases of these elements, in the same method. Most of those were relaxed by a learned potential and then loosely by DFT, which in a few left the potential's cell as it was.", "In our tests the cohesive energies of 22 transition metals missed by 0.4 eV per atom on average, and a compound carries its elements' errors in proportion.", "The states at the Fermi level are averaged over about 0.1 eV.", "The formation energy is relative to bcc Ba, double hcp La and fcc Pt.", "Our list of phases has no other structure of this formula, so none was compared."], "values": {"formation_energy_eV_per_atom": -1.021, "energy_above_hull_meV_per_atom": 63, "cohesive_energy_eV_per_atom": 5.35, "band_gap_eV": 0.0, "states_at_fermi_level_per_eV_per_atom": 0.52, "unenhanced_sommerfeld_coefficient_mJ_per_K2_per_mol_of_atoms": 1.21, "density_g_per_cm3": 9.34, "volume_Å3_per_atom": 29.61, "magnetic_order": "none", "formation_energy_with_spin_orbit_eV_per_atom": -0.94, "band_gap_with_spin_orbit_eV": 0.0, "states_at_fermi_level_with_spin_orbit_per_eV_per_atom": 0.52, "dimensions_of_bonding": 3, "is_polar": false, "nearest_neighbours_Å": {"La–Pt": 2.98, "Ba–Pt": 3.22}, "neighbours": {"Ba": "6 Pt at 3.22 Å [octahedron, angles 85 to 95°]", "La": "6 Pt at 2.98 Å [octahedron, angles 86 to 94°]", "Pt": "3 La at 2.98 Å and 3 Ba at 3.22 Å"}, "lowest_mixture_of_other_formulas": [{"formula": "BaPt", "space_group": "P6_3/mmc", "share_of_atoms": 0.5, "formation_energy_eV_per_atom": -0.893, "structure_is_from": "the Materials Project"}, {"formula": "LaPt", "space_group": "Cmcm", "share_of_atoms": 0.5, "formation_energy_eV_per_atom": -1.273, "structure_is_from": "the Materials Project"}], "energy_above_that_mixture_meV_per_atom": 63}, "structure": {"cell": {"a": 4.343, "c": 21.751}, "sites": [["Ba", "3a", 0, 0, 0], ["La", "3b", 0, 0, 0.5], ["Pt", "6c", 0, 0, 0.2405]], "relaxed_in": "r²SCAN", "before_relaxation": {"source": "a calculated one from the Alexandria database", "space_group": "R-3m", "cell": {"a": 4.374, "c": 21.903}, "sites": [["Ba", "3a", 0, 0, 0], ["La", "3b", 0, 0, 0.5], ["Pt", "6c", 0, 0, 0.2391]]}}, "notes_on_the_results": {"notes": ["No lower state came from starting with parallel spins."]}, "run_times": {"relaxation_and_ground_state": ["The learned potential PET-MAD, first guess at the structure, which DFT may not use (4 atoms): 15 s on 4 vCPUs (Intel Xeon).", "Our DFT code, r²SCAN single point, 4 runs (4 atoms): from 6 s (256 k-points, light settings) to 10 s (256 k-points, spin-polarised, light settings) on 4 vCPUs (Intel Xeon), summing to 34 s.", "Our DFT code, r²SCAN relaxation (4 atoms, 392 k-points, 5 steps): 15 s on 4 vCPUs (Intel Xeon).", "Our DFT code, r²SCAN relaxation (4 atoms, 2,025 k-points, 4 steps): 9 s on 16 vCPUs (Intel Xeon).", "Our DFT code, r²SCAN single point with band energies (4 atoms, 400 k-points, bands at 229 k-points): 18 s on 4 vCPUs (Intel Xeon).", "Our DFT code, r²SCAN single point with density of states (4 atoms, 1,323 k-points): 23 s on 4 vCPUs (Intel Xeon).", "Our DFT code, r²SCAN+SOC single point with density of states (4 atoms, 1,323 k-points): 17 s on 16 vCPUs (Intel Xeon).", "Together these used 14 vCPU-minutes."]}}